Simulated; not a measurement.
{"formula": "CaGeAs", "space_group": "P4/nmm", "property": "optical response and colour of a metal", "method": {"name": "r²SCAN", "program": "dft", "known_error": "In our tests on 21 metals, its reflectance near 633 nm missed the measured one by 4 percentage points in the median, but by 19 to 28 in copper, TiN and AuAl₂, and in an earlier test by 38 in VN."}, "notes": ["The spectrum is that of independent particles, without local fields or spin–orbit coupling. The free electrons' damping isn't calculated, but taken as 0.1 eV. The transitions between bands are smeared by 0.1 eV, and their lifetimes, which would smooth peaks and dips, are left out.", "A reflectance is a flat surface's at normal incidence, and the colour is that of its mirror reflection in daylight. They and ε are means over polarisations. The film is free-standing and has that mean ε, and the sunlight is AM1.5G. The sphere is far smaller than the wavelength, and a value for a range is a mean over photon energy.", "The lowest plasmon is taken as the first energy at which ε₁ rises through zero with an ε₂ under 2, or under 5 if that zero is sharp. The strongest peak of energy loss can lie far higher."], "values": {"unscreened_plasma_energy_of_free_electrons_eV": 4.25, "least_unscreened_plasma_energy_over_polarisations_eV": 2.53, "polarisation_of_plasmon_and_onset": "across c", "lowest_plasmon_eV": 1.32, "interband_onset_eV": null, "width_of_clear_window_above_plasmon_eV": 0.0, "reflectance_percent": {"450 nm": 38, "550 nm": 47, "633 nm": 40, "650 nm": 38}, "permittivity_at_633_nm": {"ε1": 9.3, "ε2": 10}, "interband_ε2": {"0.5 eV": 3.6, "0.75 eV": 2.9, "1 eV": 2.2, "1.25 eV": 2.4, "1.5 eV": 4.9, "2 eV": 11, "3 eV": 9.4, "5 eV": 12}, "colour_CIELAB": {"L*": 73, "a*": -6, "b*": 7, "C*": 10}, "sunlight_absorbed_by_an_opaque_piece_percent": 55, "daylight_through_a_10_nm_film_percent": 35, "width_of_hyperbolic_range_eV": 0.34, "absorption_of_a_small_sphere_in_water_um2_per_um3": {"400 to 700 nm": 19, "700 to 1350 nm": 11}, "mean_interband_ε2_from_800_to_2500_nm": 3.0}, "structure": {"origin_choice": 2, "cell": {"a": 4.153, "c": 8.45}, "sites": [["Ca", "2c", 0.25, 0.25, 0.1809], ["Ge", "2c", 0.25, 0.25, 0.545], ["As", "2c", 0.25, 0.25, 0.8236]], "relaxed_in": "r²SCAN", "starting_structure": "a calculated one from the Alexandria database"}, "ground_state": {"method": "r²SCAN", "program": "dft", "energy_above_hull_meV_per_atom": 111, "magnetic_order": "none"}, "notes_on_the_results": {"notes": ["The free electrons' plasma energy is 4.25 eV (4.9 across c and 2.5 along c). The plasmon is given for light polarised across c, where the crystal conducts best. With the transitions between bands, the lowest plasmon lies at 1.32 eV, where that polarisation's ε₁ rises through zero and ε₂, with the free electrons' part, is 2.8. With such a loss a zero counts only if its width is under a fifth of its energy, and this one's width is 0.17 eV, which depends on the assumed damping. By axis, the lowest plasmons are: 1.32 eV across c and none under 8 eV (a zero at 0.54 eV is too damped) along c.", "Up to 8 eV, the mean ε₂ of the transitions between bands has local peaks of 13 at 2.2 eV and 12 at 4.9 eV. For light polarised across c, the ε₂ of the transitions between bands is already over 1 at 0.3 eV, the lowest energy that is looked at, so no onset is given. But it falls under 1 higher up. Counting only energies below 5 eV, it stays there longest from 0.71 eV, and that stretch ends at 1.18 eV. It is over 1 at the plasmon, so no clear window, in which it would stay under 1, opens there.", "At 633 nm, depending on the polarisation, it reflects 41% across c and 38% along c, a contrast of 3 points.", "Between 0.5 and 5 eV, a small sphere of it in water absorbs with its most prominent peak at 1.22 eV, where its cross-section for each volume is 37 μm² per μm³ and ε is −3.5 + 2.4i for the polarisation that absorbs most. The sphere's plasmon needs ε₁ near −3.5 and a small ε₂.", "From 0.90 eV to 1.24 eV the crystal is hyperbolic: ε₁ is negative for one polarisation and positive for another, and in both larger in size than ε₂. The loss matters least at 1.18 eV, where ε is −4.9 + 2.4i across c and 10 + 5.2i along c. Its lower end is set by the positive ε₁, and just beyond it ε is 6.6 + 6.8i along c. Its upper end is set by the negative ε₁, and just beyond it ε is −2.4 + 2.5i across c."]}, "run_times": {"this_property": ["r²SCAN single point with independent-particle optics (6 atoms, 432 k-points, 91 bands, k·p interpolation between the k-points): 66 s on 4 vCPUs (AMD EPYC)."]}}